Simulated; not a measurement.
{"formula": "Hf2CuSi4", "space_group": "Cmcm", "property": "vacancy", "of": {"defect": "Hf vacancy", "site": ["Hf", "4c", 0, 0.0468, 0.25], "charge": 0}, "method": {"name": "r²SCAN supercell, relaxed in a fixed cell", "program": "dft", "known_error": "In 25 pure metals the vacancy's energy was 0.3 eV from the measured one on average and up to 1.1 eV off; no alloy or metallic compound was checked, and of magnetic compounds only two oxides, whose O vacancies were 0.3 and 0.9 eV too high."}, "notes": ["It is in a supercell of 70 atoms that repeats every 8.2 Å.", "In the compound the chemical potential of Hf is at most its element's, and wherever it is lower, the vacancy costs less by as much.", "An element's sites are numbered in the order in which the structure lists them.", "The values leave out spin–orbit coupling."], "structure": {"cell": {"a": 3.662, "b": 32.474, "c": 3.654}, "sites": [["Hf", "4c", 0, 0.0468, 0.25], ["Hf", "4c", 0, 0.3236, 0.25], ["Cu", "4c", 0, 0.75, 0.25], ["Si", "4c", 0, 0.203, 0.25], ["Si", "4c", 0, 0.4759, 0.25], ["Si", "4c", 0, 0.6122, 0.25], ["Si", "4c", 0, 0.8876, 0.25]], "relaxed_in": "r²SCAN", "starting_structure": "a calculated one from the Materials Project"}, "values": {"formation_energy_with_its_atom_put_in_its_element_eV": 3.71, "the_same_with_no_atom_moved_eV": 4.24, "element_as": "hcp Hf (space group P6_3/mmc)", "change_of_net_moment_muB": 0.0}, "ground_state": {"method": "r²SCAN", "program": "dft", "energy_above_hull_meV_per_atom": 3, "magnetic_order": "none"}, "notes_on_the_results": {"notes": ["Of the sites that DFT relaxed, the cheapest is Hf1. The energy with no atom moved is rough, since it adds the gain by relaxing as found on the relaxation's coarser k-points.", "Relaxing moves the nearest atoms: 10 Si by 0.06 to 0.20 Å inwards.", "The final run's finer k-points lowered the vacancy's energy by 0.11 eV, which is included. A learned potential (PET-OMat) gave DFT its first guesses, and found no other low minimum by pushing the atoms around this vacancy. Also relaxed: Hf2, 0.89 eV higher (its largest move is Si's 0.13 Å). That comparison is only on the relaxation's coarser k-points."]}, "run_times": {"this_property": ["The learned potential PET-OMat, relaxations of a supercell with a vacancy (69 atoms, 2 defect positions): 44 s on 16 vCPUs (Intel Xeon).", "r²SCAN relaxation in a fixed cell, 3 runs (16 k-points): from 52 s (69 atoms, 4 steps) to 1.7 min (69 atoms, 5 steps) on 16 vCPUs (Intel Xeon), summing to 3.9 min.", "r²SCAN single point, 8 runs: from 40 s (69 atoms, 16 k-points) to 5.0 min (69 atoms, 147 k-points) on 16 vCPUs, summing to 14 min.", "r²SCAN single point (14 atoms, 80 k-points): 13 s on 4 vCPUs (Intel Xeon).", "Together these used 5.1 vCPU-hours.", "Its runs, timed or not, include those on the perfect crystal, but not any shared ones behind its element's energy."]}}